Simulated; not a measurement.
{"formula": "Mg2TeS", "space_group": "R3m", "property": "Seebeck coefficient against doping and temperature", "of": {"carriers": "electrons"}, "method": {"name": "Boltzmann equation at a constant relaxation time, on HSE06's bands with spin–orbit coupling, as our own script fitted them to its levels and r²SCAN's", "program": "The DFT code and BoltzTraP2 26.3.1", "known_error": "In our only tests with gaps over 1 eV in r²SCAN, on three oxides and TiCoSb, whose gaps reach 2.2 eV, it fell short of all 14 measured coefficients, typically by a third."}, "notes": ["BoltzTraP2 interpolated the bands from 122 k-points that symmetry leaves distinct, and misses further points near the edges by about 1 meV.", "Each mass is that of one parabolic band with as many electrons and the same conductivity or Seebeck coefficient.", "The values without an axis are for grains of all orientations side by side.", "While one sign of carrier conducts, the coefficient depends on how the relaxation time changes with energy, and not on its length. The second set of values has scattering in proportion to the density of states, which in doped crystals missed measurements by more, nearly always falling short, and sometimes had the wrong sign.", "Doping only moves the Fermi level in the static crystal's bands, which is crude at 10²¹ per cm³. Phonon drag and polarons are left out, and whether the crystal can be so doped or so heated isn't calculated.", "The remaining notes are on the crystal's structure and ground state.", "The gap in r²SCAN+rVV10 is typically 20 to 30% too narrow, by our tests.", "With spin–orbit coupling a gap in r²SCAN+rVV10 is usually too narrow, so it needn't be nearer the real one than the gap without."], "caution": "Some of these results are doubtful; see the notes after them.", "structure": {"cell": {"a": 4.26, "c": 21.056}, "sites": [["Mg", "3a", 0, 0, 0], ["Mg", "3a", 0, 0, 0.4805], ["Te", "3a", 0, 0, 0.6124], ["S", "3a", 0, 0, 0.1159]], "relaxed_in": "r²SCAN+rVV10", "starting_structure": "a calculated one from the Materials Project"}, "values": {"net_doping_per_cm3": [1e+18, 1e+19, 1e+20, 1e+21], "seebeck_coefficient_microvolt_per_K": {"300 K": [-317, -138, -37, null], "600 K": [-407, -217, -73, null], "900 K": [-462, -269, -108, null]}, "seebeck_coefficient_with_scattering_by_density_of_states_microvolt_per_K": {"300 K": [-267, -100, -19, null], "600 K": [-356, -169, -39, null], "900 K": [-407, -215, -60, null]}, "seebeck_coefficient_by_axis_microvolt_per_K": {"a": {"300 K": [-317, -138, -37, null], "600 K": [-407, -217, -73, null], "900 K": [-463, -269, -108, null]}, "c": {"300 K": [-317, -138, -37, null], "600 K": [-407, -216, -73, null], "900 K": [-462, -268, -107, null]}}, "conductivity_over_relaxation_time_1e18_per_ohm_m_s": {"300 K": [0.11, 1.1, 9.3, null], "600 K": [0.1, 1.0, 9.1, null], "900 K": [0.099, 0.98, 8.9, null]}, "conductivity_over_relaxation_time_by_axis_1e18_per_ohm_m_s": {"a": {"300 K": [0.1, 1.0, 8.7, null], "600 K": [0.098, 0.96, 8.6, null], "900 K": [0.093, 0.92, 8.3, null]}, "c": {"300 K": [0.12, 1.2, 10, null], "600 K": [0.12, 1.2, 10, null], "900 K": [0.11, 1.1, 9.9, null]}}, "fermi_level_above_the_conduction_band_bottom_eV": {"300 K": [-0.03, 0.06, 0.28, null], "600 K": [-0.11, 0.02, 0.27, null], "900 K": [-0.22, -0.03, 0.26, null]}, "conductivity_mass_in_electron_masses": {"300 K": [0.26, 0.26, 0.3, null], "600 K": [0.27, 0.27, 0.31, null], "900 K": [0.28, 0.29, 0.32, null]}, "seebeck_mass_in_electron_masses": {"300 K": [0.25, 0.25, 0.27, null], "600 K": [0.26, 0.26, 0.27, null], "900 K": [0.26, 0.26, 0.28, null]}, "highest_power_factor_over_relaxation_time_1e10_W_per_m_K2_s": {"300 K": 2.0, "600 K": 5.6, "900 K": 12}, "doping_at_that_power_factor_per_cm3": {"300 K": 1e+19, "600 K": 3e+19, "900 K": 3e+20}, "seebeck_coefficient_at_that_power_factor_microvolt_per_K": {"300 K": -131, "600 K": -134, "900 K": -74}, "with_a_coefficient_of_at_least_100_microvolt_per_K": {"highest_power_factor_over_relaxation_time_1e10_W_per_m_K2_s": {"900 K": 10}, "doping_at_that_power_factor_per_cm3": {"900 K": 7e+19}, "seebeck_coefficient_at_that_power_factor_microvolt_per_K": {"900 K": -125}}, "gap_of_these_bands_eV": 2.06}, "ground_state": {"method": "r²SCAN+rVV10", "program": "dft", "energy_above_hull_meV_per_atom": 97, "magnetic_order": "none"}, "notes_on_the_results": {"notes": ["The bands are r²SCAN's, corrected by a fit to HSE06's own levels at 56 k-points. Near the edges the fit misses a point that is left out of it by about 1 meV, on average.", "The bands have a gap of 2.06 eV, against a gap of 1.84 eV in r²SCAN with spin–orbit coupling.", "Within 0.3 eV of their bottom, the conduction bands have minima at Γ (one valley).", "A null Seebeck coefficient at one doping is where the Fermi level would lie over 0.5 eV beyond the gap, which wasn't calculated.", "The highest power factor is sought among the dopings of 10¹⁷ to 10²¹ per cm³ that give the coefficient the carriers' own sign, and leave the Fermi level within 0.5 eV of the gap. At 900 K it is still rising at one of those limits. At 900 K its coefficient is under 100 μV/K in size, so the carriers' own conduction of heat would leave a poor thermoelectric.", "The remaining notes are on the crystal's structure and ground state.", "Another structure of this formula, one from Alexandria in space group I-42d, lies 42 meV per atom below the crystal."]}, "run_times": {"this_property": ["r²SCAN single point, 2 runs (4 atoms): 5 s (108 k-points) and 6 s (392 k-points) on 4 vCPUs (AMD EPYC).", "r²SCAN single point with band energies, 2 runs (4 atoms, 108 k-points): 7 s (bands at 3 k-points) and 8 s (bands at 68 k-points) on 4 vCPUs (AMD EPYC).", "r²SCAN+SOC single point with band energies, 5 runs (4 atoms, 108 k-points): from 13 s (bands at 4 k-points) to 33 s (bands at 48 k-points) on 4 vCPUs (Intel Xeon), summing to 2.1 min.", "Gaussian-process model of a hybrid's correction to the bands, 3 runs: 1 to 2 s each on 4 vCPUs (AMD EPYC), summing to 5 s.", "HSE06+SOC single point with band energies, 2 runs (4 atoms, 49 k-points, light settings): 86 s (bands at 28 k-points) and 95 s (bands at 20 k-points) on 16 vCPUs (Intel Xeon).", "BoltzTraP2, band interpolation and Boltzmann transport (4 atoms, 6 bands, 122 irreducible k-points): 3 s on 4 vCPUs (AMD EPYC).", "BoltzTraP2, band interpolation and search for valleys (4 atoms, 6 bands, 122 irreducible k-points): 2 s on 4 vCPUs (AMD EPYC).", "Together these used 59 vCPU-minutes."]}}